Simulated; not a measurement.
{"formula": "Lu3Ga5O12", "space_group": "Ia-3d", "property": "point defect", "of": {"defect": "Mg on Ga's site", "site": ["Ga", "16a", 0, 0, 0]}, "method": {"name": "HSE06 supercell at one k-point, with the atoms held where r²SCAN left them after a search in PBEsol, and corrected for its size", "program": "VASP 6.6.1, with our DFT code for the band gap and the permittivities, and pydefect 0.10.1 for the correction", "known_error": "Only two deep acceptors' levels were checked, which were 0.06 and 0.13 eV deeper than measured; it binds localised holes less deeply than our study in r²SCAN, by up to 2 eV in the widest gaps."}, "notes": ["Only the nearest neighbours are listed, so longer bonds may be left out.", "The remaining notes are on the crystal's structure and ground state.", "The gap in r²SCAN is typically 20 to 30% too narrow, by our tests."], "caution": "Some of these results are doubtful; see the notes after them.", "structure": {"cell": {"a": 12.172}, "sites": [["Lu", "24c", 0.125, 0, 0.25], ["Ga", "16a", 0, 0, 0], ["Ga", "24d", 0.375, 0, 0.25], ["O", "96h", 0.0266, 0.0569, 0.6505]], "relaxed_in": "r²SCAN", "starting_structure": "a calculated one from the Materials Project"}, "values": {"host_band_gap_eV": 5.2, "stable_charges": [0, -1], "further_charges_may_be_stable": true, "transition_levels": [{"charges": "0/-1", "above_valence_band_eV": 0.67, "below_conduction_band_eV": 4.53}]}, "ground_state": {"method": "r²SCAN", "program": "our DFT code", "energy_above_hull_meV_per_atom": 0, "magnetic_order": "none"}, "notes_on_the_results": {"notes": ["Charges from +1 to −1 were calculated, in a supercell of 80 atoms whose images lie 10.5 Å apart. There, at one mean-value k-point, away from Γ, VASP relaxed ten defect structures with PBEsol, and then, with r²SCAN, the best at each charge that the defect held. A relaxation stops, often at its first step in the second functional, once it is predicted to gain under 4 meV more in the first or 8 meV in the second, and that gain is counted. One that runs out of steps may have up to 50 meV left. The size correction (after Kumagai and Oba) uses a static permittivity of 13.2. Of two sites it is on the one that is lowest at a charge of −1, by 0.35 eV in PBEsol. Its other charges were started only there, and on another site its levels may differ.", "VASP then ran HSE06 on two of the defect's structures and on the perfect cell, with the atoms held. Those are the states that were stable in r²SCAN or might become so, and the hybrid hasn't tested any other charge. The valence-band top is the perfect cell's highest level, moved by r²SCAN's step from its k-point to the true top, and the gap of 5.2 eV is HSE06's by our DFT code.", "As the Fermi level rises through the gap, the defect's charge goes from 0 to −1. (0/−1) lies 0.67 eV above the valence-band top and 4.53 eV below the conduction-band bottom. No positive state was found to be stable in the gap (but no starting structure put a second hole into the first one's distortion).", "Counting from the valence-band top, the study from r²SCAN's energies, in the same gap, has (0/−1) at 1.02 eV. That study's energy at a charge of 0 isn't plain r²SCAN's, whose self-interaction tends to spread a carrier. The trapped hole's energy is taken from its orbital, as calculated in the same structure without that carrier.", "At a charge of −1, it has 6 O at 2.04 Å, where Ga had 6 O at 1.99 Å. At a charge of 0, with one unpaired electron and 85% of the atoms' spin on two O, it has 6 O at 2.01 to 2.26 Å, where Ga had 6 O at 1.99 Å.", "With self-interaction taken out, the study in r²SCAN traps a hole 1.02 eV from the valence-band top, at a charge of 0. Methods can differ by half an eV or more on such a carrier, even on one structure.", "HSE06 often makes so wide a gap too narrow, by a few tenths of an eV or, in the widest, by over 2 eV, so levels may lie further from one edge or both than is given, and one just inside the true gap may be missed."]}, "run_times": {"this_property": ["Our DFT code, r²SCAN single point (80 atoms, 3×3×3 k-mesh): 17 s on 16 vCPUs (AMD EPYC).", "Our DFT code, HSE06 single point (80 atoms, 2×2×2 k-mesh): 3.9 min on 32 vCPUs (AMD EPYC).", "Our DFT code, r²SCAN single point with band energies (80 atoms, 3×3×3 k-mesh, bands at 4 k-points): 20 s on 16 vCPUs (AMD EPYC).", "Our DFT code, r²SCAN DFPT Γ-point phonons, permittivity and Born charges with their ground state (80 atoms, 3×3×3 k-mesh, further k-points of its own for the field's response): 8.7 min on 16 vCPUs (AMD EPYC).", "pydefect, finite-size charge corrections, 14 runs: 2 to 3 s each on 4 vCPUs, summing to 33 s.", "Its runs, timed or not, include those on the perfect crystal, and the semilocal search for the defect's structures."]}}